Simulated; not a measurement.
{"material": "amorphous Si₀.₉Hf₀.₁O₂ on GaP", "family": "amorphous insulators on silicon, germanium and other cubic channels", "design": {"channel": "GaP", "host": "Si", "guest": "Hf", "share": 0.1, "nitrogen": 0}, "what": "one cell of amorphous Si₀.₉Hf₀.₁O₂", "formula": "Hf4O76Si34", "method": "Quenched from the melt with the learned potential PET-MAD, which also gave the vibrations, and relaxed with its cell in r²SCAN (our DFT code). The gap with vibrations is from one snapshot, so its difference from the gap at rest is noisy. A gap is at Γ. It passes over one filled level for every 20 anions, and up to as many empty ones that are spread over fewer than ten atoms. The optical permittivity is from r²SCAN in VASP.", "check_against_measurements": {"summary": "This method failed its check, against internal photoemission from one group on 12 channels and photoemission from seven groups on silicon. Between channels, a change in the insulator's conduction edge over the channel's valence edge was 0.68 eV off (root mean square), where 0.5 was allowed and predicting no change gives 0.70. A change of insulator was 0.69 eV off for electrons, against 0.64, and 0.87 for holes, against 0.92. Without silica, both were about twice as far off as predicting no change. Against internal photoemission, the conduction edges of insulators other than silica lay 0.5 eV too low on silicon, on average, and 0.5 eV too high on germanium. Barriers for holes were 0.7 eV too high on average, and Al₂O₃'s and HfO₂'s on silicon 0.9 to 2.3 eV too high. Nine of the alloy channels weren't compared, SiGe among them. The channel's gap, which the barrier for electrons subtracts, is unchecked, as are the density, the permittivity and the bonds.", "properties": {}}, "caveats": ["By our own rule, a cell is partly crystallised if its cations' strongest Bragg peak is over half a perfect crystal's. Glassy ones have 0.15 to 0.4 of it, and some lie between.", "The hybrid's gaps of these glasses can miss those of real films by about 2 eV either way. Silica's is 9.9 eV against a measured 8.9 (Afanas'ev and Stesmans, 2000)."], "quench_ps": 13.8, "partly_crystallised": false, "density_g_cm3": 2.942, "optical_permittivity_zz": 2.335, "gap_ev": {"r2scan": 5.562, "hse06": 6.714, "dielectric_dependent_pbe0": 9.304, "dielectric_dependent_pbe0_with_vibrations": 8.87}, "cations": {"Hf": {"anions_around": 5.5, "median_bond_angstrom": 2.01}, "Si": {"anions_around": 4.0, "median_bond_angstrom": 1.621}}, "largest_force_left_ev_angstrom": 0.026, "structure_from_learned_potential": {"lattice_angstrom": [[11.729, 0.0, 0.0], [0.0, 11.729, 0.0], [0.0, 0.0, 11.729]], "sites_fractional": [["Si", 0.6572, 0.334, 0.2465], ["Si", 0.6411, 0.8731, 0.1563], ["Si", 0.7995, 0.28, 0.6044], ["Hf", 0.0834, 0.3482, 0.5487], ["Si", 0.7091, 0.9881, 0.8182], ["O", 0.4813, 0.4137, 0.5635], ["O", 0.9856, 0.9332, 0.2436], ["O", 0.4948, 0.0933, 0.6818], ["Si", 0.9424, 0.6367, 0.9132], ["O", 0.1872, 0.9501, 0.9467], ["O", 0.6059, 0.5992, 0.5832], ["O", 0.1818, 0.4948, 0.4858], ["Si", 0.8076, 0.5482, 0.2915], ["O", 0.9571, 0.7516, 0.4208], ["O", 0.5611, 0.8802, 0.2682], ["O", 0.1285, 0.1302, 0.8206], ["O", 0.3837, 0.8295, 0.3887], ["O", 0.4889, 0.1087, 0.9331], ["O", 0.2947, 0.554, 0.8892], ["Hf", 0.1479, 0.7988, 0.702], ["O", 0.2214, 0.6661, 0.3787], ["Si", 0.0379, 0.5356, 0.7065], ["Hf", 0.0403, 0.6076, 0.4289], ["Si", 0.4737, 0.0379, 0.0526], ["O", 0.9518, 0.8718, 0.0348], ["O", 0.0341, 0.616, 0.0138], ["O", 0.6382, 0.7534, 0.0848], ["O", 0.6549, 0.5315, 0.0333], ["O", 0.0007, 0.1966, 0.2396], ["Si", 0.3017, 0.4709, 0.1722], ["O", 0.8637, 0.0594, 0.0941], ["Si", 0.2587, 0.7951, 0.4296], ["Si", 0.5677, 0.3288, 0.4956], ["O", 0.7847, 0.7422, 0.5619], ["O", 0.9443, 0.1007, 0.6644], ["O", 0.7629, 0.4252, 0.2472], ["O", 0.1596, 0.8703, 0.3726], ["Si", 0.6823, 0.6766, 0.4981], ["O", 0.8681, 0.9476, 0.5048], ["Si", 0.2543, 0.8812, 0.0466], ["O", 0.5816, 0.3544, 0.3594], ["Si", 0.9266, 0.8771, 0.899], ["O", 0.7693, 0.1522, 0.5547], ["Si", 0.5991, 0.4078, 0.0068], ["Si", 0.1335, 0.6574, 0.099], ["O", 0.5248, 0.9814, 0.4768], ["O", 0.1406, 0.9985, 0.6374], ["O", 0.3852, 0.9282, 0.0425], ["O", 0.0964, 0.4134, 0.7051], ["Si", 0.1158, 0.1935, 0.3166], ["Si", 0.3017, 0.2028, 0.1245], ["O", 0.308, 0.3415, 0.1249], ["O", 0.6668, 0.3295, 0.9179], ["O", 0.1822, 0.5386, 0.1511], ["O", 0.2399, 0.792, 0.5632], ["O", 0.774, 0.8856, 0.1913], ["Si", 0.9002, 0.8136, 0.5304], ["O", 0.7284, 0.1171, 0.8637], ["O", 0.422, 0.1327, 0.1407], ["O", 0.4789, 0.43, 0.9446], ["O", 0.7958, 0.6322, 0.1833], ["O", 0.6894, 0.3489, 0.5572], ["O", 0.9455, 0.5446, 0.8114], ["O", 0.7264, 0.2163, 0.2297], ["O", 0.3267, 0.4717, 0.3077], ["O", 0.3996, 0.5941, 0.4798], ["O", 0.8042, 0.2875, 0.7442], ["O", 0.1671, 0.2115, 0.5992], ["Si", 0.5164, 0.868, 0.3975], ["Si", 0.3596, 0.6553, 0.8114], ["Si", 0.4641, 0.0854, 0.5463], ["O", 0.0825, 0.7316, 0.2064], ["O", 0.1302, 0.6362, 0.7179], ["O", 0.2944, 0.7729, 0.793], ["O", 0.9932, 0.8103, 0.6293], ["O", 0.7323, 0.5965, 0.3966], ["O", 0.4107, 0.5942, 0.6976], ["Si", 0.7238, 0.6452, 0.0659], ["Si", 0.0525, 0.0558, 0.7335], ["Si", 0.4102, 0.5469, 0.9688], ["Si", 0.4722, 0.0455, 0.8096], ["O", 0.3279, 0.0661, 0.5264], ["O", 0.3936, 0.5501, 0.1058], ["O", 0.8166, 0.6586, 0.9643], ["O", 0.3332, 0.035, 0.8117], ["O", 0.8642, 0.2636, 0.9757], ["O", 0.5751, 0.9499, 0.8212], ["O", 0.2548, 0.1609, 0.9999], ["O", 0.228, 0.744, 0.04], ["O", 0.5105, 0.2039, 0.4968], ["O", 0.1989, 0.9214, 0.1658], ["Si", 0.8341, 0.0412, 0.5996], ["Si", 0.2891, 0.546, 0.416], ["Hf", 0.8687, 0.2139, 0.1398], ["Si", 0.4769, 0.5505, 0.5869], ["O", 0.1276, 0.0925, 0.416], ["O", 0.5938, 0.7702, 0.4515], ["O", 0.0037, 0.9563, 0.816], ["O", 0.2204, 0.1684, 0.2286], ["O", 0.918, 0.3191, 0.5495], ["O", 0.5813, 0.351, 0.132], ["O", 0.4655, 0.6602, 0.9073], ["Si", 0.1931, 0.092, 0.5386], ["Si", 0.1039, 0.8644, 0.2476], ["O", 0.7529, 0.9759, 0.6886], ["O", 0.9768, 0.7571, 0.853], ["Si", 0.2294, 0.0734, 0.8969], ["O", 0.7915, 0.902, 0.8891], ["Si", 0.7708, 0.25, 0.8738], ["Si", 0.8918, 0.936, 0.1429], ["O", 0.9398, 0.529, 0.3257], ["O", 0.9829, 0.5498, 0.5755], ["O", 0.5962, 0.982, 0.0826], ["O", 0.1229, 0.3116, 0.3831]]}, "structure_after_r2scan": {"lattice_angstrom": [[11.546, 0.046, 0.05], [0.046, 12.167, -0.327], [0.05, -0.327, 11.601]], "sites_fractional": [["Si", 0.657, 0.344, 0.2447], ["Si", 0.639, 0.8678, 0.1573], ["Si", 0.802, 0.2692, 0.597], ["Hf", 0.0835, 0.3548, 0.5433], ["Si", 0.7038, 0.988, 0.8035], ["O", 0.4876, 0.421, 0.5635], ["O", 0.9847, 0.9334, 0.2402], ["O", 0.4852, 0.0916, 0.6862], ["Si", 0.943, 0.6418, 0.9146], ["O", 0.1824, 0.9561, 0.9688], ["O", 0.6015, 0.612, 0.5906], ["O", 0.1751, 0.5026, 0.4853], ["Si", 0.8059, 0.5572, 0.3008], ["O", 0.9299, 0.7448, 0.3968], ["O", 0.5619, 0.8753, 0.2738], ["O", 0.1221, 0.1126, 0.8298], ["O", 0.3759, 0.8341, 0.3939], ["O", 0.4907, 0.0987, 0.9341], ["O", 0.296, 0.554, 0.8962], ["Hf", 0.1424, 0.7821, 0.7145], ["O", 0.2138, 0.6731, 0.3946], ["Si", 0.039, 0.5263, 0.7142], ["Hf", 0.0303, 0.6193, 0.4559], ["Si", 0.4794, 0.0394, 0.0568], ["O", 0.9544, 0.8776, 0.0196], ["O", 0.0439, 0.636, 0.0073], ["O", 0.6324, 0.7459, 0.0905], ["O", 0.6667, 0.5297, 0.0293], ["O", 0.0096, 0.1949, 0.2233], ["Si", 0.3038, 0.4764, 0.1659], ["O", 0.855, 0.0518, 0.0972], ["Si", 0.252, 0.8007, 0.4442], ["Si", 0.565, 0.3257, 0.4951], ["O", 0.7801, 0.7546, 0.5705], ["O", 0.9288, 0.0859, 0.6946], ["O", 0.7535, 0.4386, 0.261], ["O", 0.1465, 0.8698, 0.3915], ["Si", 0.6735, 0.6899, 0.5071], ["O", 0.8913, 0.94, 0.5171], ["Si", 0.2567, 0.8883, 0.0615], ["O", 0.574, 0.3431, 0.3575], ["Si", 0.932, 0.873, 0.8827], ["O", 0.7866, 0.1432, 0.5399], ["Si", 0.6061, 0.4107, 0.0058], ["Si", 0.1441, 0.6683, 0.098], ["O", 0.5222, 0.9893, 0.475], ["O", 0.1306, 0.0128, 0.6152], ["O", 0.3863, 0.9374, 0.052], ["O", 0.1039, 0.4113, 0.7081], ["Si", 0.1206, 0.1976, 0.3078], ["Si", 0.3126, 0.2127, 0.1216], ["O", 0.3105, 0.3474, 0.1196], ["O", 0.6772, 0.3225, 0.9258], ["O", 0.1891, 0.5496, 0.1386], ["O", 0.2456, 0.802, 0.581], ["O", 0.7764, 0.8773, 0.1822], ["Si", 0.8986, 0.8069, 0.5181], ["O", 0.7193, 0.1126, 0.8568], ["O", 0.435, 0.1449, 0.1395], ["O", 0.4899, 0.4341, 0.9343], ["O", 0.799, 0.6299, 0.1881], ["O", 0.6918, 0.3353, 0.5511], ["O", 0.9462, 0.5397, 0.8215], ["O", 0.7327, 0.234, 0.2149], ["O", 0.3187, 0.4829, 0.3035], ["O", 0.3989, 0.5931, 0.4808], ["O", 0.7986, 0.2742, 0.7379], ["O", 0.1625, 0.2207, 0.5917], ["Si", 0.5106, 0.8717, 0.4033], ["Si", 0.3566, 0.6515, 0.8196], ["Si", 0.4591, 0.0912, 0.5478], ["O", 0.0887, 0.7391, 0.2082], ["O", 0.1315, 0.6257, 0.7211], ["O", 0.2864, 0.7639, 0.8074], ["O", 0.0098, 0.7618, 0.5902], ["O", 0.7214, 0.6121, 0.4002], ["O", 0.4026, 0.5915, 0.7], ["Si", 0.7255, 0.6442, 0.072], ["Si", 0.0544, 0.0448, 0.7294], ["Si", 0.4183, 0.5462, 0.9675], ["Si", 0.4673, 0.0365, 0.8086], ["O", 0.3233, 0.0749, 0.5199], ["O", 0.4049, 0.547, 0.1066], ["O", 0.8185, 0.6695, 0.9712], ["O", 0.3279, 0.017, 0.8168], ["O", 0.8764, 0.2411, 0.9605], ["O", 0.5713, 0.943, 0.8127], ["O", 0.2616, 0.1632, 0.9982], ["O", 0.2391, 0.7543, 0.0456], ["O", 0.5051, 0.2078, 0.5084], ["O", 0.2062, 0.9223, 0.1883], ["Si", 0.8342, 0.037, 0.5994], ["Si", 0.2824, 0.5546, 0.4178], ["Hf", 0.8748, 0.2043, 0.1261], ["Si", 0.4763, 0.5533, 0.5877], ["O", 0.1262, 0.0996, 0.4011], ["O", 0.5832, 0.7812, 0.4672], ["O", 0.0288, 0.9251, 0.7905], ["O", 0.2339, 0.1776, 0.2264], ["O", 0.9213, 0.3117, 0.548], ["O", 0.5787, 0.3655, 0.1322], ["O", 0.4688, 0.6568, 0.9099], ["Si", 0.1866, 0.1033, 0.5278], ["Si", 0.1029, 0.8662, 0.2593], ["O", 0.7302, 0.9821, 0.6672], ["O", 0.9703, 0.7494, 0.8378], ["Si", 0.227, 0.0654, 0.9064], ["O", 0.8015, 0.91, 0.8601], ["Si", 0.772, 0.2377, 0.8675], ["Si", 0.8921, 0.9337, 0.1373], ["O", 0.9371, 0.5348, 0.3435], ["O", 0.9754, 0.5341, 0.5872], ["O", 0.5981, 0.9751, 0.0879], ["O", 0.1235, 0.3136, 0.3774]]}, "run_times": ["r²SCAN and HSE06 on the channel's crystal in our DFT code (8 atoms): 15 s on 16 vCPUs (AMD EPYC).", "melt, quench and vibrations of the glass with PET-MAD, 6 runs (114 atoms): 2,569 to 2,647 s each on 4 vCPUs (AMD EPYC).", "r²SCAN relaxation of the glass in our DFT code, 6 runs (114 atoms): 123 to 323 s each on 16 vCPUs (AMD EPYC, Intel Xeon).", "levels of the glass in our DFT code, once with HSE06 and twice with dielectric-dependent PBE0, 6 runs (114 atoms): 223 to 369 s each on 16 vCPUs (AMD EPYC, Intel Xeon).", "melt and quench of the insulator on the channel with PET-MAD, 10 runs (232 atoms): 702 to 1,213 s each on 16 vCPUs (Intel Xeon).", "r²SCAN relaxation of the stack in our DFT code, 10 runs (232 atoms): 145 to 321 s each on 16 vCPUs (AMD EPYC, Intel Xeon)."]}